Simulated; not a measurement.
{"formula": "Y3Sc4Ir4", "space_group": "Immm", "property": "orbital make-up of the electronic states", "method": {"name": "r²SCAN, with Löwdin's projections of the states", "program": "our DFT code", "known_error": "In our tests on 61 crystals, our DFT code and VASP agreed within 0.05 eV on a centre and 1 point on a share nine times in ten, but another choice of orbitals often changes a share by 10 to 60% of itself, and typically moves a centre by 0.1 eV, or by 0.3 for an early metal's d and 0.7 for a metal's p."}, "notes": ["Our DFT code projects the states on free atoms' orbitals, made orthogonal by Löwdin's method, and our own script averages over energy, so counts and shares are approximate.", "A shell's centre is the mean energy of the middle 80% of its filled states, over all its element's atoms, and its marks are the means around their 10% and 90% points. Its count includes its share of the bonds, so a formally empty shell has one too.", "Energies are from the Fermi level, and states are counted down to −12 eV, or −17 for Y 4d and Sc 3d. A shell may have gaps between its marks, so its centre is a mean and needn't be a level. Weight in a distant band can pull a mark far out, and the centre too.", "Densities of states are of both spins, and are converged to about 5%, except beside narrow peaks and in dips. Those at the Fermi level are averaged over about 0.1 eV, so beside a steep edge they take in its tail.", "The rest of the states lies in shells that aren't named, such as most elements' outer s, or in no orbital, as between the atoms. Most metals' empty p shells aren't projected on, so their neighbours' counts and shares take in part of that weight.", "The d shells of Y and Sc are wide enough to take in part of the neighbours' states, so their weight in the filled states and at the Fermi level can be too high.", "These states are calculated without spin–orbit coupling, which would split Ir 5d."], "structure": {"cell": {"a": 3.865, "b": 8.248, "c": 14.752}, "sites": [["Y", "2a", 0, 0, 0], ["Y", "4j", 0.5, 0, 0.3927], ["Sc", "8l", 0, 0.3101, 0.332], ["Ir", "4h", 0, 0.2042, 0.5], ["Ir", "4i", 0, 0, 0.2346]], "relaxed_in": "r²SCAN", "starting_structure": "a calculated one from the Alexandria database"}, "values": {"filled_shells": {"Y 4d": {"electrons_per_atom": 2.0, "centre_eV": -2.55, "lower_mark_eV": -4.2, "upper_mark_eV": -0.5}, "Sc 3d": {"electrons_per_atom": 1.8, "centre_eV": -2.33, "lower_mark_eV": -3.8, "upper_mark_eV": -0.4}, "Ir 5d": {"electrons_per_atom": 8.2, "centre_eV": -2.8, "lower_mark_eV": -3.6, "upper_mark_eV": -1.8}}, "states_at_the_fermi_level_per_eV_per_atom": 0.56, "mean_states_per_eV_per_atom_in_ranges_from_the_fermi_level": {"−1.5 to 0 eV": 0.51, "−0.3 to 0 eV": 0.45, "0 to 0.3 eV": 0.73, "0 to 1.5 eV": 1.08}, "shares_at_the_fermi_level_percent": {"Sc 3d": 39, "Y 4d": 27, "Ir 5d": 11, "the rest": 23}, "states_at_the_fermi_level_per_eV_per_atom_of_its_element": {"Y 4d": 0.57, "Sc 3d": 0.6, "Ir 5d": 0.16}}, "ground_state": {"method": "r²SCAN", "program": "our DFT code", "energy_above_hull_meV_per_atom": 77, "magnetic_order": "none"}, "notes_on_the_results": {"notes": ["Within 1.5 eV of the Fermi level the density of states, per eV and atom and averaged over about 0.1 eV, is highest (1.62) at +1.25 eV. Within 1.5 eV of the Fermi level it is lowest (0.34) at the lower end of that range."]}, "run_times": {"this_property": ["Our DFT code, r²SCAN single point with density of states (11 atoms, 10×10×10 k-mesh, 18×18×18 k-mesh for the density of states): 92 s on 16 vCPUs (AMD EPYC)."]}}